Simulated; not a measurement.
{"formula": "DyAs", "space_group": "Fm-3m", "property": "relaxed structure and ground state", "method": {"name": "PBE", "program": "our DFT code", "in_general": "The crystal is relaxed with density functional theory in our DFT code, a plane-wave PAW code, using PBE, a GGA functional, with spin. DFT starts from a learned potential's guess (PET-MAD or PET-OMat) where that lies near the starting structure, and from the starting structure too where the guess goes far. A few collinear magnetic orders are tried wherever a moment survives, and the relaxation keeps the starting symmetry unless such an order lowers it. All this is at 0 K, for perfectly ordered crystals, without zero-point energy, spin–orbit coupling, a Hubbard U or long-range dispersion forces.", "caveats": ["Holding 4f in the core can leave false steps in formation energy against La and Lu, which keep it in the valence. We haven't measured them in PBE. A frozen 4f shell overstates the lanthanides' contraction. In our r²SCAN tests against measured cells, insulators' volumes were typically 2% too large with Pr or Nd and 1 to 2% too small with Dy to Tm, against 0.5% too large with Y, La or Lu.", "Our PAW files hold the 4f electrons of Dy in the core, as those of a trivalent ion, so its 4f moments and levels are left out unless a method treats that shell by name."]}, "notes": ["Dy is calculated as trivalent, with its 4f electrons held in the core, so their moment and levels are left out. Its PAW file is pslibrary's, regenerated by Quantum ESPRESSO 7.5's atomic code with an added f projector that was set by agreement with VASP.", "Holding 4f in the core can leave false steps in formation energy against La and Lu, which keep it in the valence. We haven't measured them in PBE. A frozen 4f shell overstates the lanthanides' contraction. In our r²SCAN tests against measured cells, insulators' volumes were typically 2% too large with Pr or Nd and 1 to 2% too small with Dy to Tm, against 0.5% too large with Y, La or Lu."], "structure": {"cell": {"a": 5.817}, "sites": [["Dy", "4a", 0, 0, 0], ["As", "4b", 0.5, 0.5, 0.5]], "relaxed_in": "PBE", "starting_structure": "a measured one from the Crystallography Open Database", "before_relaxation": {"space_group": "Fm-3m", "cell": {"a": 5.78}, "sites": [["Dy", "4a", 0, 0, 0], ["As", "4b", 0.5, 0.5, 0.5]]}}, "values": {"volume_Å3_per_atom": 24.6, "density_g_per_cm3": 8.01, "formation_energy_eV_per_atom": -1.542, "band_gap_eV": 0.0, "magnetic_order_without_4f_moments": "none"}, "measured": ["Measured at an unlisted temperature: a = 5.780 Å (Wyckoff, Crystal Structures, volume 1, 1963; COD 9008623). The relaxed volume is 1.9% larger."], "notes_on_the_results": {"notes": ["Relaxed DyAs: space group Fm-3m, 2 atoms in the primitive cell, 24.60 Å³ per atom, 8.01 g/cm³", "Neighbours: Dy has 6 As at 2.91 Å [DyAs₆ octahedron]. As has 6 Dy at 2.91 Å.", "Formation energy: −1.542 eV per atom, from hcp Dy (space group P6_3/mmc) and grey As (space group R-3m).", "Magnetism: no moments. No lower state came from starting with parallel spins. Dy's 4f moment is left out, since its 4f electrons are held in the core.", "Band gap (PBE): none, so it is a metal. Its electrons could fill whole bands, but these overlap the next by at least 1.00 eV. The density of states at the Fermi level, averaged over about 0.1 eV, is 0.11 per eV per atom."]}, "run_times": {"this_calculation": ["Our DFT code, PBE single point, 4 runs (2 atoms): from 2 s (10×10×10 k-mesh, light settings) to 4 s (6×6×6 k-mesh, spin-polarised) on 4 vCPUs (Intel Xeon), summing to 11 s.", "Our DFT code, PBE relaxation, 2 runs (2 atoms, 4 steps): 9 s (12×12×12 k-mesh) and 15 s (16×16×16 k-mesh) on 4 vCPUs (Intel Xeon).", "Our DFT code, PBE single point with band energies (2 atoms, 1,024 k-points, bands at 145 k-points): 5 s on 4 vCPUs (Intel Xeon).", "Together these used 2.7 vCPU-minutes."]}}